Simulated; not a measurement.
{"film": "amorphous In–Ga oxide (In:Ga = 1:5)", "defect": "one H in an oxygen vacancy", "method": "Plane-wave PAW DFT in VASP 6.6.1, with the potentials In_d, Ga_d_GW, Zn, O and H, at 450 eV, in a periodic amorphous cell of about 72 metal atoms, made self-consistent at the one k-point (¼, ¼, ¼). Each run begins with a rough one in PBEsol, which in a charged cell gives a BRMIX warning, as it starts from neutral atoms. Every run is a single point at a structure that r²SCAN relaxed in our DFT code, in a cell that a learned potential had quenched. A defect's structure is a minimum from a search about one site. It needn't be the lowest there, nor its charge the stable one. The cell has one defect for about 100 O, and a uniform background cancels any charge. Its O are matched to the perfect film's by the least movement, which also names any vacant site, and a distance from the defect is from the nearest of that site and its H. r²SCAN and LAK are meta-GGAs, and HSE06 is a screened hybrid. A quadrupole coupling, as NMR sees it, is C_Q = eQV_zz/h, where V_zz is the largest principal value in size of the electric field gradient at the nucleus, with the atoms at rest and no spin. η is that tensor's asymmetry, from 0 to 1, and near 1 the sign of C_Q means little. Q is 2.85783 for ²H, −25.58 for ¹⁷O, 772 for ¹¹⁵In, 107 for ⁷¹Ga and 122 for ⁶⁷Zn, in mb (Pyykkö, Mol. Phys. 116, 1328, 2018), the last good to 8%. The cores are frozen, so their polarisation is left out. The atoms described are any H, any hydroxyl's O, the nearest metal to any H on metal and, where electrons are trapped, the nearby metal or pair of metals whose spheres gain most s electrons in r²SCAN. Beside an H, those must also match the metals that hold the electrons in our DFT code. If that leaves no O or no metal, the most changed one is added, which is that within 4 Å whose 1s level the defect moves most, up or down. In, Ga and Zn count as bonded to O within 2.65, 2.35 and 2.5 Å, and to H within 2.45, 2.2 and 2.25, and H to O within 1.3.", "film's_making": "The film is modelled by 8 cubic, periodic and stoichiometric cells of 180 atoms, with no surface and no hydrogen of their own. A learned potential cooled each from a melt, at 10 K/ps from 1,900 to 700 K, at no pressure. r²SCAN relaxed the cells to zero pressure, though a cube keeps a shear stress of about 1 GPa, and aged them: it put a vacancy (neutral, and +2) or a proton at each O, or a hydride beside each metal atom, relaxed, undid that and relaxed again, and kept any form that was over 0.04 eV lower with no O–O or metal–metal bond. A wider search can still find lower ones. A sputtered or ALD film isn't made so, and its structure may differ.", "known_errors": "Against PySCF's r²SCAN with all electrons in 11 small molecules, the gradients at In, Ga and Zn were on average 10 to 12% too small with the usual potentials, and 2 to 4% with semicore ones, which free the next s and p shells. With either they were about 4% too small at O, and 3% too large at H. In four cells of amorphous InGaZnO₄, semicore potentials raised In's by 10%, Ga's by 9% and Zn's by 4%. No value here is corrected for that. In five defects' cells with the usual potentials, a cutoff of 600 eV or four k-points moved an element's in r²SCAN by under 1% on average. No larger cell was tried, and no second code has repeated a film.", "lab_check": "Against seven measured couplings of Zn, Ga and O in crystalline oxides and hydroxides, r²SCAN's median miss was 20%, which misses our bar of 15%, LAK's 20% and HSE06's 18%. r²SCAN's were 20 to 26% too small at three Ga, 43% at the one Zn, and up to 17% too large at three O. With semicore potentials, which we tried afterwards, its median miss was 18%. We found none at In or H, or in a film.", "series": "Quadrupole couplings: single H atoms in oxygen vacancies in amorphous In–Ga oxide (In:Ga = 1:5)", "cell": {"name": "cell 4, site 140", "atoms_with_no_defect": "In12 Ga60 O108", "side_Å": 13.06, "film's_density_g/cm³": 5.5}, "charge": "−1", "hydrogen_is": "H on metal", "metals_about_the_vacant_site_in_the_perfect_film": "Ga4", "atoms_within_4_Å_of_the_defect_or_described_below,_by_their_numbers_in_this_cell,_xyz_in_Å": "the vacant site: -2.68 0.03 -1.21; H 179: 0.00 0.00 0.00; Ga 15: -2.45 0.63 0.03; Ga 40: -3.60 -1.21 -1.09; Ga 29: -0.04 -1.25 1.17; Ga 66: 1.42 -0.13 -1.00; O 164: -1.40 1.26 -1.44; O 131: 1.45 -1.75 0.01; O 140: -1.73 -0.44 1.51; Ga 23: -1.02 0.19 -2.88; O 139: 1.79 1.56 -0.18; O 127: -2.36 -2.60 -1.66; O 117: 0.55 -0.79 -2.54; O 159: -2.20 -0.88 -3.78; O 82: -4.84 -1.04 -2.58; Ga 37: 0.57 2.67 0.56; O 154: -0.44 1.99 1.96; O 137: -2.85 2.28 0.75; O 175: 1.25 -1.19 2.57; O 151: -4.48 -2.25 0.26; O 100: -0.98 -2.94 1.25; O 143: -4.73 2.77 -1.66; Ga 34: -4.68 0.17 -4.02; O 126: -4.98 0.39 1.47; O 157: -3.49 1.45 -4.39; O 74: 3.09 0.18 -1.84; O 81: -0.55 3.60 -0.54; O 91: -0.53 1.75 -3.68; Ga 52: 2.86 -0.17 2.41; Ga 59: -2.01 -2.77 -3.63; Ga 48: -0.71 3.08 -2.35; Ga 53: 0.50 1.63 3.46; Ga 44: -1.59 -3.64 -0.36; Ga 31: 1.95 -3.43 -0.35", "about_this_form": ["A wider search in r²SCAN has since found a lower form at this site and charge.", "Its H is bonded as at charge +1, and metals nearby trap the two further electrons. Except in Ga-rich films with no In, such forms nearly always lie over their site's form at +1 in HSE06, even with the Fermi level at the conduction edge."], "nuclei": [{"nucleus": "²H of atom 179", "is": "an H on metal", "neighbours_(and_how_many_O_each_metal_has)": "Ga at 1.71 Å (4 O), Ga at 1.74 Å (4 O); nearest O at 2.27 and 2.34 Å", "C_Q_MHz": {"r²SCAN": 0.047, "LAK": 0.048, "HSE06": 0.049}, "η": {"r²SCAN": 0.88, "LAK": 0.88, "HSE06": 0.85}}, {"nucleus": "¹⁷O of atom 140", "is": "the most changed O within 4 Å", "neighbours_(and_how_many_O_each_metal_has)": "Ga at 1.90 Å (4 O), Ga at 1.97 Å (3 O), In at 2.12 Å (6 O)", "from_the_defect_Å": 2.34, "in_the_perfect_film": "Ga at 1.84 Å (4 O), Ga at 1.85 Å (4 O), In at 2.19 Å (6 O)", "moved_from_there_Å": 0.24, "in_the_perfect_film_in_r²SCAN": {"C_Q_MHz": 6.42, "η": 0.33}, "C_Q_MHz": {"r²SCAN": 6.49, "LAK": 6.15, "HSE06": 6.65}, "η": {"r²SCAN": 0.52, "LAK": 0.53, "HSE06": 0.51}}, {"nucleus": "⁷¹Ga of atom 29", "is": "the nearest metal to an H on metal", "neighbours": "O at 1.90, 1.91, 1.93 and 1.94 Å; H at 1.71 Å; nearest metal Ga at 2.84 Å", "from_the_defect_Å": 1.71, "in_the_perfect_film": "O at 1.84, 1.84, 1.85 and 1.87 Å; nearest metal Ga at 3.07 Å", "moved_from_there_Å": 0.36, "in_the_perfect_film_in_r²SCAN": {"C_Q_MHz": -20.7, "η": 0.89}, "C_Q_MHz": {"r²SCAN": -16.9, "LAK": -16.8, "HSE06": -17.6}, "η": {"r²SCAN": 0.9, "LAK": 0.91, "HSE06": 0.87}}, {"nucleus": "⁷¹Ga of atom 40", "is": "a metal with a share of the trapped electrons", "neighbours": "O at 1.91, 1.94 and 1.95 Å; nearest metal Ga at 2.43 Å", "from_the_defect_Å": 1.55, "in_the_perfect_film": "O at 1.82, 1.85, 1.87 and 1.89 Å; nearest metal Ga at 3.13 Å", "moved_from_there_Å": 0.41, "s_electrons_gained_in_r²SCAN": 0.14, "in_the_perfect_film_in_r²SCAN": {"C_Q_MHz": 14.1, "η": 0.49}, "C_Q_MHz": {"r²SCAN": -25.0, "LAK": -26.6, "HSE06": -26.1}, "η": {"r²SCAN": 0.07, "LAK": 0.07, "HSE06": 0.07}}, {"nucleus": "⁷¹Ga of atom 15", "is": "a metal with a share of the trapped electrons", "neighbours": "O at 1.84, 1.91 and 1.97 Å; nearest metal Ga at 2.43 Å", "from_the_defect_Å": 1.39, "in_the_perfect_film": "O at 1.81, 1.85, 1.87 and 1.89 Å; nearest metal Ga at 2.97 Å", "moved_from_there_Å": 0.64, "s_electrons_gained_in_r²SCAN": 0.08, "in_the_perfect_film_in_r²SCAN": {"C_Q_MHz": 18.4, "η": 0.82}, "C_Q_MHz": {"r²SCAN": -24.3, "LAK": -25.5, "HSE06": -25.1}, "η": {"r²SCAN": 0.93, "LAK": 0.88, "HSE06": 0.91}}], "other_atoms_within_4_Å": {"columns": "the atom (and its neighbours), its distance from the defect in Å, C_Q in MHz in the perfect film in r²SCAN, the same here in r²SCAN, LAK and HSE06, and η here in r²SCAN", "rows": ["Ga 66 (4 O and 1 H, was 5 O) 1.74 20.1 19.1 19.2 19.7 0.24", "O 164 (Ga3, was Ga4) 1.79 -3.31 4.63 4.33 4.79 0.22", "O 131 (Ga3) 2.27 6.88 5.40 5.09 5.57 0.61", "Ga 23 (4 O, was 5 O) 2.36 -9.0 -15.7 -15.8 -16.5 0.09", "O 139 (InGa2) 2.38 3.52 4.89 4.46 5.13 0.72", "O 127 (Ga3) 2.68 5.55 5.48 5.13 5.72 0.33", "O 117 (Ga3) 2.72 5.45 5.94 5.52 6.17 0.35", "O 159 (Ga3) 2.77 4.71 4.58 4.38 4.70 0.57", "O 82 (Ga3) 2.77 6.48 6.62 6.23 6.81 0.43", "Ga 37 (4 O, was 5 O) 2.79 -16.2 15.3 15.4 15.9 0.46", "O 154 (Ga3) 2.83 4.75 5.58 5.34 5.68 0.34", "O 137 (InGa2) 2.99 6.06 6.10 5.76 6.27 0.44", "O 175 (InGa2) 3.09 5.94 6.33 6.00 6.50 0.26", "O 151 (Ga3) 3.25 6.78 6.09 5.72 6.29 0.28", "O 100 (Ga3) 3.34 6.55 6.73 6.36 6.92 0.20", "O 143 (In2Ga) 3.45 5.71 5.19 4.75 5.49 0.35", "Ga 34 (4 O) 3.46 28.1 28.4 28.4 29.4 0.76", "O 126 (Ga3) 3.56 3.36 3.23 3.09 3.33 0.88", "O 157 (InGa) 3.58 5.54 5.03 4.67 5.28 0.56", "O 74 (InGa2) 3.60 5.31 5.74 5.27 5.97 0.48", "O 81 (Ga3) 3.68 6.67 6.64 6.25 6.82 0.29", "O 91 (Ga3) 3.70 6.21 5.17 4.74 5.40 0.25", "Ga 52 (4 O) 3.75 33.6 32.0 32.0 33.1 0.39", "Ga 59 (5 O) 3.76 -25.5 -25.1 -25.3 -26.3 0.53", "Ga 48 (5 O, was 4 O) 3.81 19.0 18.5 18.5 19.0 0.38", "Ga 53 (4 O) 3.86 10.1 13.5 13.7 14.1 0.41", "Ga 44 (4 O) 3.92 27.0 22.7 22.7 23.5 0.76", "Ga 31 (5 O) 3.96 -18.2 -29.2 -29.4 -30.4 0.18"]}, "run_times": ["r²SCAN ground state, with core levels and field gradients, in VASP, 2 runs (180 atoms): 646 to 686 s each on 16 vCPUs (Intel Xeon).", "LAK ground state, with core levels and field gradients, in VASP (180 atoms): 596 s on 16 vCPUs (AMD EPYC).", "HSE06 ground state, with core levels and field gradients, in VASP (180 atoms): 3,001 s on 16 vCPUs (Intel Xeon)."]}